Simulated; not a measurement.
{"material": "amorphous Si₆₉Mg₃₁ oxynitride with 25% N", "nominal_atomic_percent": {"Mg": 12.39, "N": 15.01, "O": 45.03, "Si": 27.58}, "how_its_cells_were_made": "The learned potential PET-MAD-S 1.6 cooled 6 melts of about 100 atoms (starting temperature 3700 to 4400 K) at 82 to 96 K/ps, with its pressure corrected to DFT's, to 45% of their starting temperature, and then to 300 K in a few ps. VASP, in r²SCAN+rVV10 without spin, then relaxed each glass's atoms and volume at 0 K. Springs kept the hot anions from pairing. So fast a quench leaves more disorder than a real glass has, and the composition may really crystallise or unmix.", "cell": "Number 4 of 6. One cell's values scatter about the glass's.", "atoms_in_the_cell": {"Mg": 12, "N": 14, "O": 45, "Si": 27}, "structure": {"method": "A learned potential's quench, last relaxed in r²SCAN+rVV10 by our DFT code.", "cubic_cell_side_angstrom": 10.478, "positions_angstrom": {"Mg": [[6.08, 9.39, 1.36], [6.63, 6.78, 2.57], [1.12, 7.11, 8.56], [4.7, 5.84, 0.86], [6.33, 8.22, 5.93], [2.4, 3.57, 9.18], [9.54, 0.01, 1.61], [4.9, 1.79, 9.59], [4.37, 6.31, 5.12], [8.51, 2.54, 8.96], [0.44, 8.0, 2.34], [1.47, 2.24, 6.34]], "N": [[3.45, 8.27, 4.38], [9.84, 7.9, 7.92], [9.06, 4.57, 1.39], [4.99, 7.71, 1.86], [0.84, 3.57, 0.15], [8.21, 1.87, 4.49], [0.53, 5.75, 2.21], [7.34, 3.97, 9.83], [5.7, 2.59, 5.57], [3.13, 5.77, 8.66], [1.99, 6.9, 6.56], [3.32, 4.74, 2.02], [4.89, 2.41, 2.81], [1.34, 0.76, 0.42]], "O": [[5.7, 0.82, 0.66], [6.38, 5.11, 1.62], [4.31, 8.27, 8.99], [5.08, 6.97, 6.88], [3.31, 2.41, 5.4], [7.35, 2.62, 1.74], [10.03, 3.85, 3.99], [8.19, 7.09, 5.85], [7.2, 8.32, 7.78], [5.91, 10.44, 8.51], [0.99, 9.73, 8.54], [3.91, 4.75, 6.21], [2.43, 1.98, 2.45], [4.2, 9.65, 6.7], [0.41, 1.47, 4.72], [7.91, 5.79, 7.94], [0.65, 8.26, 4.38], [8.75, 10.4, 8.23], [8.56, 6.0, 3.59], [10.08, 1.88, 2.25], [0.32, 6.15, 9.99], [3.36, 9.88, 1.95], [2.35, 7.41, 2.06], [7.48, 9.27, 10.23], [1.6, 4.08, 7.16], [2.31, 6.0, 4.2], [9.88, 8.68, 0.82], [7.65, 4.39, 5.46], [8.02, 6.72, 10.3], [7.03, 9.83, 5.26], [9.3, 10.1, 3.7], [4.45, 0.3, 4.39], [6.88, 0.31, 2.79], [1.02, 10.15, 2.87], [5.65, 6.11, 9.43], [9.34, 1.5, 10.4], [7.95, 2.45, 7.19], [1.5, 1.79, 8.31], [3.77, 2.87, 0.24], [4.23, 2.8, 8.02], [2.0, 10.29, 5.38], [6.2, 6.49, 4.48], [3.42, 0.22, 9.12], [10.16, 10.0, 6.12], [7.7, 8.24, 1.98]], "Si": [[7.37, 9.69, 8.66], [4.6, 1.91, 4.42], [0.43, 10.13, 4.61], [1.92, 7.42, 4.99], [7.48, 4.07, 1.03], [1.76, 0.51, 9.23], [0.17, 2.13, 0.62], [6.16, 1.59, 1.99], [8.4, 8.1, 0.55], [10.07, 9.52, 7.64], [9.77, 2.26, 3.84], [3.65, 8.35, 2.54], [2.12, 0.46, 1.93], [4.41, 9.71, 8.3], [3.5, 9.78, 5.22], [7.23, 5.58, 9.39], [2.19, 5.79, 2.57], [3.55, 3.07, 1.83], [7.82, 0.2, 4.21], [4.37, 3.19, 6.49], [0.09, 5.01, 0.57], [4.5, 6.73, 8.38], [2.54, 5.37, 7.09], [9.65, 5.0, 2.9], [7.41, 2.78, 5.75], [7.64, 5.87, 4.93], [8.45, 7.22, 7.45]]}}, "density": {"method": "The volume that VASP's r²SCAN+rVV10 gave after the learned potential's quench.", "known_error": "It was 4% from the measured density (root mean square) in 45 oxide glasses and dense films.", "g_per_cm3": 2.84}, "thermal_conductivity": {"method": "Calculated by the harmonic theory of Allen and Feldman, in r²SCAN+rVV10 without spin, by our plane-wave PAW DFT code. That relaxed the cell's atoms again at its volume, to 0.003 eV/Å, and found its force constants by perturbation theory, at 500 eV and Γ. They were interpolated to 4×4×4 wavevectors, with the long-ranged forces of the Born charges. A mode's diffusivity sums its couplings to the others by the heat flux, and we gave that sum's delta function a Gaussian's standard deviation of 1.5 meV, which is four spacings of the lower half of the modes. The modes have Bose–Einstein statistics, and the structure is frozen at every temperature. Anharmonicity, the long free paths of sound waves, any electrons' heat and a film's interfaces are left out.", "known_error": "It usually reads low, and it failed its check on films. For about 55 bulk oxide glasses at room temperature, it gave a median 0.8 of the measured value, and 0.65 to 1.1 for eight in ten. About a quarter of those were measured as diffusivities, which we multiplied by our own heat capacities. For 19 oxide and nitride films the median was 0.8 too, but that range was 0.5 to 1.6, and it predicted the changes between one laboratory's films no better than assuming none. In–Zn and In–Ga–Zn oxides read 0.45 to 0.75, and no oxide of Hf or Zr could be checked. Other temperatures are nearly unchecked, and the cold values can be much lower still, as Si₃N₄'s was at 100 K.", "at_300_k_w_per_m_k": 1.16, "along_x_y_and_z_at_300_k_w_per_m_k": [1.07, 1.19, 1.22], "by_temperature_w_per_m_k": {"100 K": 0.502, "150 K": 0.76, "200 K": 0.941, "250 K": 1.07, "300 K": 1.16, "400 K": 1.29, "500 K": 1.36, "600 K": 1.41}}, "dielectric_response": {"method": "Perturbation theory in r²SCAN+rVV10 by our DFT code, on a shifted 2×2×2 mesh, with the ions' part from the harmonic modes at Γ. One soft mode can dominate that part in a cell.", "known_error": "These weren't themselves checked against measurements. In 356 oxide cells both constants were a median 2% above those of a method in VASP, whose static constant erred by about 25% against measured oxides. That one was 1.6 to 1.8 times too high for five of nine films with much La or Zr, and only 0.4 to 0.6 of the four highest measured constants, those of Nb₂O₅, SrTa₂O₆, LaLuO₃ and a bismuth borate.", "electronic_dielectric_constant": 2.88, "static_dielectric_constant": 7.48, "mean_born_charges_e": {"Mg": 2.11, "N": -2.1, "O": -1.81, "Si": 3.16}}, "run_times": ["r²SCAN+rVV10 relaxation, perturbation theory with a field and Allen–Feldman sums in our DFT code (98 atoms): 384 s on 16 vCPUs (AMD EPYC)."]}